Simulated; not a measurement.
{"formula": "MgBi2", "space_group": "C2/m", "property": "phonon-limited electrical resistivity", "method": {"name": "An attempt at harmonic phonons and their coupling to the electrons by linear response in r²SCAN, without spin–orbit coupling", "program": "dft", "known_error": "In our tests, several metals that have been made had an imaginary phonon in PBEsol, and of the 48 that didn't, three had one in r²SCAN."}, "notes": ["The run wasn't on the structure given, but on the one to which it relaxes again in r²SCAN without dispersion forces."], "caution": "The crystal's structure or ground state is in some doubt; see the notes after the results.", "values": {"resistivity_300K_microohm_cm": null}, "structure": {"cell": {"a": 11.635, "b": 3.388, "c": 9.862, "beta": 117.92}, "sites": [["Mg", "4i", 0.2116, 0, 0.1293], ["Bi", "4i", 0.1503, 0, 0.5685], ["Bi", "4i", 0.4819, 0, 0.154]], "relaxed_in": "r²SCAN+rVV10", "starting_structure": "a calculated one from the Materials Project"}, "ground_state": {"method": "r²SCAN+rVV10", "program": "dft", "energy_above_hull_meV_per_atom": 125, "magnetic_order": "none"}, "notes_on_the_results": {"notes": ["No value is given. r²SCAN relaxes it to a rather different crystal.", "In r²SCAN it has an imaginary harmonic phonon, of 4.6i meV at q = (0.5, 0.5, −0.5) in the reciprocal axes of the cell that is given. The crystal may distort, or be held by its atoms' own motion, or the functional may be wrong. A mode this small can also come from too few k-points. In that phonon, Bi has 82% of the atoms' mean square displacement and Mg 18%. That displacement is 80% along b and 20% in the plane of a and c. Of the mean square motion between Bi and its nearest neighbours (Bi and Mg), 52% is along the bonds and the rest across them. The run stops at the first phonon past about 2.5i meV, so any that it hadn't reached may be more strongly imaginary. There were 2 runs, in which the phonons' mesh, the k-points and the Fermi surface's mesh stood for supercells of the following widths. At 12, 36 and 95 Å, some phonons came out imaginary between the calculated wavevectors. At 15, 29 and 117 Å, a calculated phonon was imaginary, at 4.6i meV.", "The remaining notes are on the crystal's structure and ground state.", "Another structure of this formula, one from the Materials Project in space group C2/m too but with its atoms arranged differently, lies 14 meV per atom below the crystal."]}, "run_times": {"this_property": ["r²SCAN single point, 2 runs (6 atoms): 5 s (54 k-points) and 14 s (525 k-points) on 4 vCPUs (Intel Xeon 6975P-C).", "r²SCAN relaxation, 2 runs (6 atoms): 26 s (216 k-points, 9 steps) and 59 s (225 k-points, 15 steps) on 4 vCPUs (Intel Xeon 6975P-C).", "r²SCAN relaxation (6 atoms, 525 k-points, 8 steps): 26 s on 16 vCPUs (AMD EPYC).", "r²SCAN DFPT electron–phonon coupling with its ground state, Boltzmann resistivity and Eliashberg equations, stopped early after an imaginary phonon, 2 runs (6 atoms): 26 min (192 k-points, 24-point q-mesh) and 38 min (270 k-points, 10-point q-mesh) on 60 vCPUs (AMD EPYC).", "Together these used 64 vCPU-hours."]}}